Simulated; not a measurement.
{"material": "Si₀.₂₁₈₇₅Ge₀.₇₈₁₂₅/Si₀.₃₇₅Ge₀.₆₂₅ on Si(001)", "family": "junctions of silicon, germanium and tin", "design": {"substrate": "Si", "face": "001", "first": "Si0.21875Ge0.78125", "second": "Si0.375Ge0.625"}, "junction": "Si₀.₂₁₈₇₅Ge₀.₇₈₁₂₅/Si₀.₃₇₅Ge₀.₆₂₅ on Si(001)", "substrate": "Si", "face": "001", "method": "VASP. Each layer is strained to the substrate's lattice and relaxed in r²SCAN+rVV10. Its band edges are HSE06's, plus the shift that spin–orbit coupling gives the valence edge in r²SCAN. A superlattice of the two, relaxed in r²SCAN, lines them up. An alloy's conduction edge is the centre of its lowest unfolded valley. Its valence edge comes from the centre of its cell's three top levels, split again by the standard three-band formula, with its parents' calculated splitting under this strain and the cell's own strength of spin–orbit coupling.", "check_against_measurements": {"summary": "Against 19 measured junctions on (001), the barrier for holes missed by 0.10 eV on average, which passed narrowly. Most were measured by only one laboratory each, 17 have pure silicon as one side, and only three differ in tin, by up to 10%. The four barriers for electrons all join silicon to alloys with at most 35% germanium, so those in germanium-rich or tin alloys are unchecked, as are junctions of germanium with its tin alloys, the (110) face and the gaps.", "properties": {"barrier for holes": {"bar": "met", "least_change_taken_as_resolved": "0.2 eV"}, "barrier for electrons": {"bar": "missed, with only four measured junctions against the six needed, though those were 0.05 eV off on average", "least_change_taken_as_resolved": "0.2 eV"}}}, "limits": "The atoms are at rest and the interfaces abrupt. Each layer is taken as coherent and uniform, whether or not it could be grown so. This method's gaps are mostly too small, by up to about 0.3 eV in cubic III–V compounds, 0.5 in cubic II–VI ones and 0.9 in ZnO, so it can close a narrow gap that is really open. Against the centre of the top levels in cells of 256 atoms, in r²SCAN without spin–orbit coupling, an alloy's valence edge was mostly within 0.04 eV, but up to 0.12 too low in alloys of very unlike anions, whose highest, partly localised level lay up to 0.18 above it. The small cell also mixes the valleys, so the conduction edge can lie 0.3 eV above the cell's lowest level, and is then uncertain by about 0.1.", "definition": "A barrier is the step in energy that a carrier meets in passing from the first layer into the second, as the mean of the superlattice's two interfaces. For electrons it is the second layer's conduction edge less the first's, and for holes the first layer's valence edge less the second's.", "barriers_eV": {"HSE06": {"electrons": -0.061, "holes": 0.152}, "HSE06 with spin–orbit coupling": {"electrons": -0.061, "holes": 0.164}}, "alignment_as_calculated": "of type II, with electrons in the second layer and holes in the first, whose edges lie 0.53 eV apart, though its smaller barrier is near enough to zero for the method's error to change the type", "first_layer": {"material": "Si0.21875Ge0.78125", "cell": "one special quasirandom structure of 32 atoms", "unstrained_a_by_Vegards_law_A": 5.602, "mean_strain_in_plane_percent": -3.03, "strain_along_growth_axis_percent": 2.09, "mean_tensile_stress_in_plane_GPa": -5.0, "mean_bond_lengths_A": {"Ge–Ge": 2.412, "Si–Ge": 2.372, "Si–Si": 2.34}, "band_gap_eV": {"HSE06": 0.671, "HSE06 with spin–orbit coupling": 0.59}, "HSE06_valleys_above_conduction_edge_eV": {"Δ": [0.0, 0.0, 0.47], "X": [0.17, 0.16, 0.57], "L": [0.35, 0.33, 0.34, 0.32], "Γ": [1.16]}, "splitting_of_top_two_valence_bands_from_its_parents_under_this_strain_eV": 0.13, "small_cells_own_highest_level_above_the_valence_edge_eV": 0.003, "structure_before_relaxing": {"cell_A": [[7.682, 0.0, 0.0], [0.0, 7.682, 0.0], [0.0, 0.0, 11.533]], "symbols": ["Ge", "Si", "Ge", "Si", "Ge", "Si", "Ge", "Si", "Ge", "Ge", "Si", "Ge", "Ge", "Ge", "Ge", "Ge", "Si", "Si", "Ge", "Ge", "Ge", "Ge", "Ge", "Ge", "Ge", "Ge", "Ge", "Ge", "Ge", "Ge", "Ge", "Ge"], "positions_A": [[0.0, 0.0, 0.721], [1.92, 0.0, 2.162], [1.92, 1.92, 3.604], [0.0, 1.92, 5.046], [0.0, 0.0, 6.487], [1.92, 0.0, 7.929], [1.92, 1.92, 9.371], [0.0, 1.92, 10.812], [0.0, 3.841, 0.721], [1.92, 3.841, 2.162], [1.92, 5.762, 3.604], [0.0, 5.762, 5.046], [0.0, 3.841, 6.487], [1.92, 3.841, 7.929], [1.92, 5.762, 9.371], [0.0, 5.762, 10.812], [3.841, 0.0, 0.721], [5.762, 0.0, 2.162], [5.762, 1.92, 3.604], [3.841, 1.92, 5.046], [3.841, 0.0, 6.487], [5.762, 0.0, 7.929], [5.762, 1.92, 9.371], [3.841, 1.92, 10.812], [3.841, 3.841, 0.721], [5.762, 3.841, 2.162], [5.762, 5.762, 3.604], [3.841, 5.762, 5.046], [3.841, 3.841, 6.487], [5.762, 3.841, 7.929], [5.762, 5.762, 9.371], [3.841, 5.762, 10.812]]}, "structure_after_relaxing": {"cell_A": [[7.682, 0.0, 0.0], [0.0, 7.682, 0.0], [0.0, 0.0, 11.438]], "symbols": ["Ge", "Si", "Ge", "Si", "Ge", "Si", "Ge", "Si", "Ge", "Ge", "Si", "Ge", "Ge", "Ge", "Ge", "Ge", "Si", "Si", "Ge", "Ge", "Ge", "Ge", "Ge", "Ge", "Ge", "Ge", "Ge", "Ge", "Ge", "Ge", "Ge", "Ge"], "positions_A": [[0.005, 0.022, 0.743], [1.936, -0.017, 2.145], [1.898, 1.888, 3.571], [0.004, 1.904, 4.993], [0.029, 0.023, 6.429], [1.912, 0.008, 7.863], [1.898, 1.886, 9.303], [0.01, 1.905, 10.734], [0.011, 3.815, 0.692], [1.913, 3.858, 2.17], [1.919, 5.792, 3.542], [0.029, 5.779, 4.969], [0.003, 3.82, 6.392], [1.915, 3.835, 7.868], [1.921, 5.797, 9.277], [0.005, 5.773, 10.73], [3.836, 0.002, 0.77], [5.745, 0.009, 2.122], [5.786, 1.884, 3.574], [3.839, 1.909, 4.998], [3.811, -0.0, 6.456], [5.769, 0.004, 7.859], [5.784, 1.913, 9.33], [3.831, 1.882, 10.757], [3.832, 3.84, 0.72], [5.77, 3.832, 2.144], [5.762, 5.797, 3.544], [3.811, 5.775, 4.974], [3.838, 3.843, 6.422], [5.766, 3.836, 7.864], [5.761, 5.769, 9.301], [3.836, 5.801, 10.754]]}}, "second_layer": {"material": "Si0.375Ge0.625", "cell": "one special quasirandom structure of 32 atoms", "unstrained_a_by_Vegards_law_A": 5.568, "mean_strain_in_plane_percent": -2.44, "strain_along_growth_axis_percent": 1.58, "mean_tensile_stress_in_plane_GPa": -4.0, "mean_bond_lengths_A": {"Ge–Ge": 2.414, "Si–Ge": 2.374, "Si–Si": 2.342}, "band_gap_eV": {"HSE06": 0.762, "HSE06 with spin–orbit coupling": 0.693}, "HSE06_valleys_above_conduction_edge_eV": {"Δ": [0.0, 0.0, 0.35], "X": [0.14, 0.14, 0.43], "L": [0.5, 0.47, 0.49, 0.51], "Γ": [1.54]}, "splitting_of_top_two_valence_bands_from_its_parents_under_this_strain_eV": 0.109, "small_cells_own_highest_level_above_the_valence_edge_eV": 0.002, "structure_before_relaxing": {"cell_A": [[7.682, 0.0, 0.0], [0.0, 7.682, 0.0], [0.0, 0.0, 11.398]], "symbols": ["Si", "Ge", "Ge", "Ge", "Ge", "Ge", "Si", "Ge", "Si", "Ge", "Si", "Ge", "Ge", "Ge", "Ge", "Ge", "Si", "Si", "Si", "Ge", "Ge", "Ge", "Ge", "Si", "Si", "Ge", "Ge", "Si", "Ge", "Si", "Ge", "Si"], "positions_A": [[0.0, 0.0, 0.712], [1.92, 0.0, 2.137], [1.92, 1.92, 3.562], [0.0, 1.92, 4.987], [0.0, 0.0, 6.411], [1.92, 0.0, 7.836], [1.92, 1.92, 9.261], [0.0, 1.92, 10.686], [0.0, 3.841, 0.712], [1.92, 3.841, 2.137], [1.92, 5.762, 3.562], [0.0, 5.762, 4.987], [0.0, 3.841, 6.411], [1.92, 3.841, 7.836], [1.92, 5.762, 9.261], [0.0, 5.762, 10.686], [3.841, 0.0, 0.712], [5.762, 0.0, 2.137], [5.762, 1.92, 3.562], [3.841, 1.92, 4.987], [3.841, 0.0, 6.411], [5.762, 0.0, 7.836], [5.762, 1.92, 9.261], [3.841, 1.92, 10.686], [3.841, 3.841, 0.712], [5.762, 3.841, 2.137], [5.762, 5.762, 3.562], [3.841, 5.762, 4.987], [3.841, 3.841, 6.411], [5.762, 3.841, 7.836], [5.762, 5.762, 9.261], [3.841, 5.762, 10.686]]}, "structure_after_relaxing": {"cell_A": [[7.682, 0.0, 0.0], [0.0, 7.682, 0.0], [0.0, 0.0, 11.312]], "symbols": ["Si", "Ge", "Ge", "Ge", "Ge", "Ge", "Si", "Ge", "Si", "Ge", "Si", "Ge", "Ge", "Ge", "Ge", "Ge", "Si", "Si", "Si", "Ge", "Ge", "Ge", "Ge", "Si", "Si", "Ge", "Ge", "Si", "Ge", "Si", "Ge", "Si"], "positions_A": [[-0.025, 0.002, 0.735], [1.931, -0.03, 2.095], [1.924, 1.925, 3.511], [-0.035, 1.922, 4.915], [0.006, 0.003, 6.367], [1.933, 0.028, 7.812], [1.95, 1.917, 9.237], [0.021, 1.92, 10.632], [0.003, 3.841, 0.717], [1.932, 3.872, 2.091], [1.949, 5.756, 3.531], [0.024, 5.759, 4.922], [-0.025, 3.837, 6.387], [1.932, 3.815, 7.813], [1.946, 5.766, 9.243], [-0.013, 5.763, 10.656], [3.866, 0.004, 0.688], [5.75, 0.023, 2.09], [5.756, 1.897, 3.484], [3.874, 1.922, 4.916], [3.835, -0.024, 6.333], [5.75, -0.008, 7.786], [5.731, 1.946, 9.206], [3.822, 1.92, 10.631], [3.839, 3.838, 0.671], [5.751, 3.815, 2.087], [5.733, 5.786, 3.507], [3.82, 5.758, 4.921], [3.866, 3.864, 6.354], [5.75, 3.848, 7.788], [5.735, 5.735, 9.213], [3.853, 5.763, 10.652]]}}, "superlattice_before_relaxing": {"cell_A": [[7.682, 0.0, 0.0], [0.0, 7.682, 0.0], [0.0, 0.0, 34.125]], "symbols": ["Ge", "Si", "Ge", "Si", "Ge", "Si", "Ge", "Si", "Ge", "Ge", "Si", "Ge", "Ge", "Ge", "Ge", "Ge", "Si", "Si", "Ge", "Ge", "Ge", "Ge", "Ge", "Ge", "Ge", "Ge", "Ge", "Ge", "Ge", "Ge", "Ge", "Ge", "Ge", "Si", "Ge", "Si", "Ge", "Ge", "Si", "Ge", "Si", "Si", "Ge", "Ge", "Ge", "Ge", "Ge", "Ge", "Si", "Ge", "Ge", "Ge", "Ge", "Ge", "Si", "Ge", "Si", "Ge", "Si", "Ge", "Ge", "Ge", "Ge", "Ge", "Si", "Si", "Si", "Ge", "Ge", "Ge", "Ge", "Si", "Si", "Ge", "Ge", "Si", "Ge", "Si", "Ge", "Si", "Si", "Ge", "Ge", "Ge", "Si", "Ge", "Si", "Ge", "Si", "Si", "Si", "Ge", "Si", "Ge", "Ge", "Si"], "positions_A": [[0.005, 0.022, 0.743], [1.936, 7.665, 2.145], [1.898, 1.888, 3.571], [0.004, 1.904, 4.993], [0.029, 0.023, 6.429], [1.912, 0.008, 7.863], [1.898, 1.886, 9.303], [0.01, 1.905, 10.734], [0.011, 3.815, 0.692], [1.913, 3.858, 2.17], [1.919, 5.792, 3.542], [0.029, 5.779, 4.969], [0.003, 3.82, 6.392], [1.915, 3.835, 7.868], [1.921, 5.797, 9.277], [0.005, 5.773, 10.73], [3.836, 0.002, 0.77], [5.745, 0.009, 2.122], [5.786, 1.884, 3.574], [3.839, 1.909, 4.998], [3.811, 7.682, 6.456], [5.769, 0.004, 7.859], [5.784, 1.913, 9.33], [3.831, 1.882, 10.757], [3.832, 3.84, 0.72], [5.77, 3.832, 2.144], [5.762, 5.797, 3.544], [3.811, 5.775, 4.974], [3.838, 3.843, 6.422], [5.766, 3.836, 7.864], [5.761, 5.769, 9.301], [3.836, 5.801, 10.754], [0.005, 0.022, 12.181], [1.936, 7.665, 13.584], [1.898, 1.888, 15.009], [0.004, 1.904, 16.432], [0.011, 3.815, 12.13], [1.913, 3.858, 13.608], [1.919, 5.792, 14.98], [0.029, 5.779, 16.408], [3.836, 0.002, 12.208], [5.745, 0.009, 13.56], [5.786, 1.884, 15.013], [3.839, 1.909, 16.437], [3.832, 3.84, 12.159], [5.77, 3.832, 13.583], [5.762, 5.797, 14.983], [3.811, 5.775, 16.413], [7.657, 0.002, 17.892], [1.931, 7.652, 19.252], [1.924, 1.925, 20.668], [7.647, 1.922, 22.073], [0.006, 0.003, 23.525], [1.933, 0.028, 24.97], [1.95, 1.917, 26.395], [0.021, 1.92, 27.789], [0.003, 3.841, 17.875], [1.932, 3.872, 19.248], [1.949, 5.756, 20.689], [0.024, 5.759, 22.079], [7.657, 3.837, 23.545], [1.932, 3.815, 24.971], [1.946, 5.766, 26.401], [7.669, 5.763, 27.813], [3.866, 0.004, 17.846], [5.75, 0.023, 19.248], [5.756, 1.897, 20.642], [3.874, 1.922, 22.073], [3.835, 7.658, 23.49], [5.75, 7.674, 24.944], [5.731, 1.946, 26.363], [3.822, 1.92, 27.789], [3.839, 3.838, 17.828], [5.751, 3.815, 19.245], [5.733, 5.786, 20.665], [3.82, 5.758, 22.078], [3.866, 3.864, 23.511], [5.75, 3.848, 24.946], [5.735, 5.735, 26.37], [3.853, 5.763, 27.81], [7.657, 0.002, 29.204], [1.931, 7.652, 30.564], [1.924, 1.925, 31.98], [7.647, 1.922, 33.385], [0.003, 3.841, 29.187], [1.932, 3.872, 30.56], [1.949, 5.756, 32.001], [0.024, 5.759, 33.391], [3.866, 0.004, 29.158], [5.75, 0.023, 30.56], [5.756, 1.897, 31.954], [3.874, 1.922, 33.385], [3.839, 3.838, 29.14], [5.751, 3.815, 30.556], [5.733, 5.786, 31.977], [3.82, 5.758, 33.39]]}, "superlattice_after_relaxing": {"cell_A": [[7.682, 0.0, 0.0], [0.0, 7.682, 0.0], [0.0, 0.0, 34.125]], "symbols": ["Ge", "Si", "Ge", "Si", "Ge", "Si", "Ge", "Si", "Ge", "Ge", "Si", "Ge", "Ge", "Ge", "Ge", "Ge", "Si", "Si", "Ge", "Ge", "Ge", "Ge", "Ge", "Ge", "Ge", "Ge", "Ge", "Ge", "Ge", "Ge", "Ge", "Ge", "Ge", "Si", "Ge", "Si", "Ge", "Ge", "Si", "Ge", "Si", "Si", "Ge", "Ge", "Ge", "Ge", "Ge", "Ge", "Si", "Ge", "Ge", "Ge", "Ge", "Ge", "Si", "Ge", "Si", "Ge", "Si", "Ge", "Ge", "Ge", "Ge", "Ge", "Si", "Si", "Si", "Ge", "Ge", "Ge", "Ge", "Si", "Si", "Ge", "Ge", "Si", "Ge", "Si", "Ge", "Si", "Si", "Ge", "Ge", "Ge", "Si", "Ge", "Si", "Ge", "Si", "Si", "Si", "Ge", "Si", "Ge", "Ge", "Si"], "positions_A": [[0.002, -0.009, 0.745], [1.944, 7.66, 2.13], [1.901, 1.89, 3.549], [0.003, 1.905, 4.974], [0.032, 0.027, 6.421], [1.911, 0.012, 7.864], [1.897, 1.885, 9.309], [0.013, 1.905, 10.744], [-0.005, 3.846, 0.685], [1.92, 3.861, 2.138], [1.925, 5.787, 3.53], [0.034, 5.778, 4.963], [0.004, 3.816, 6.386], [1.915, 3.832, 7.87], [1.921, 5.799, 9.28], [0.007, 5.773, 10.741], [3.836, -0.027, 0.737], [5.736, -0.009, 2.11], [5.781, 1.881, 3.551], [3.838, 1.909, 4.987], [3.809, 7.686, 6.456], [5.77, 0.006, 7.86], [5.785, 1.913, 9.339], [3.829, 1.882, 10.768], [3.844, 3.866, 0.679], [5.761, 3.848, 2.139], [5.756, 5.799, 3.554], [3.805, 5.775, 4.979], [3.837, 3.839, 6.421], [5.767, 3.835, 7.866], [5.762, 5.769, 9.307], [3.835, 5.802, 10.764], [0.006, 0.024, 12.195], [1.937, 7.665, 13.601], [1.897, 1.879, 15.039], [0.002, 1.9, 16.472], [0.018, 3.814, 12.144], [1.912, 3.859, 13.64], [1.919, 5.801, 15.009], [0.016, 5.785, 16.432], [3.836, 0.004, 12.223], [5.746, 0.014, 13.575], [5.787, 1.887, 15.036], [3.841, 1.907, 16.474], [3.827, 3.839, 12.176], [5.773, 3.827, 13.59], [5.764, 5.794, 14.981], [3.826, 5.778, 16.431], [7.663, 0.012, 17.86], [1.921, 7.652, 19.25], [1.918, 1.933, 20.654], [7.643, 1.925, 22.062], [0.006, 0.006, 23.519], [1.935, 0.029, 24.966], [1.95, 1.919, 26.394], [0.021, 1.926, 27.795], [0.004, 3.831, 17.799], [1.918, 3.872, 19.215], [1.938, 5.749, 20.674], [0.026, 5.755, 22.081], [7.655, 3.834, 23.543], [1.934, 3.813, 24.966], [1.946, 5.764, 26.402], [7.667, 5.758, 27.82], [3.862, -0.009, 17.872], [5.764, 0.012, 19.236], [5.764, 1.902, 20.612], [3.879, 1.926, 22.05], [3.836, 7.658, 23.473], [5.748, 7.674, 24.94], [5.73, 1.949, 26.363], [3.821, 1.924, 27.788], [3.84, 3.853, 17.824], [5.767, 3.827, 19.211], [5.745, 5.782, 20.657], [3.819, 5.754, 22.058], [3.867, 3.863, 23.499], [5.747, 3.848, 24.94], [5.734, 5.731, 26.369], [3.854, 5.759, 27.811], [7.654, 0.003, 29.203], [1.935, 7.651, 30.551], [1.932, 1.907, 31.988], [7.654, 1.901, 33.389], [0.003, 3.84, 29.212], [1.941, 3.874, 30.586], [1.96, 5.778, 32.01], [0.018, 5.778, 33.374], [3.867, 0.006, 29.149], [5.745, 0.029, 30.556], [5.746, 1.882, 31.978], [3.866, 1.875, 33.427], [3.838, 3.837, 29.149], [5.741, 3.81, 30.581], [5.719, 5.801, 31.98], [3.822, 5.802, 33.424]]}, "run_times": ["r²SCAN+rVV10 relaxation of a strained layer in VASP, 2 runs (32 atoms): 1,713 to 1,744 s each on 16 vCPUs (AMD EPYC).", "r²SCAN and HSE06 levels of a strained layer in VASP, 2 runs (32 atoms): 2,555 to 2,712 s each on 16 vCPUs (AMD EPYC).", "r²SCAN levels of a strained layer, without and with spin–orbit coupling, in VASP, 2 runs (32 atoms): 605 to 920 s each on 16 vCPUs (AMD EPYC).", "r²SCAN relaxation of the superlattice in VASP (96 atoms): 903 s on 60 vCPUs (AMD EPYC)."]}